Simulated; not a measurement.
{"formula": "Rh7Al3", "space_group": "C2/m", "property": "plasma frequency and Fermi velocity", "method": {"name": "r²SCAN", "program": "The DFT code and BoltzTraP2 26.3.1", "known_error": "In our tests on 28 metals, its plasma frequencies missed the measured ones by 13% in the median and were mostly too high, most of all in the magnets Fe and FeSn, at 1.7 and 2.6 times the measured."}, "notes": ["BoltzTraP2 interpolated the bands from 1152 irreducible k-points. The sums over the Fermi surface are at 300 K, without spin–orbit coupling. The plasma frequency is Drude's, unscreened. All electrons are taken to have one mean free path λ, which isn't calculated. Correlations that make electrons heavier are left out."], "values": {"plasma_frequency_eV": 3.5, "rms_fermi_velocity_1e5_m_per_s": 3.28, "resistivity_times_mean_free_path_1e-16_ohm_m2": 14.4, "lowest_plasma_frequency_eV": 2.33, "highest_plasma_frequency_eV": 4.44, "resistivity_times_mean_free_path_along_best_axis_1e-16_ohm_m2": 9.34, "resistivity_times_mean_free_path_along_worst_axis_1e-16_ohm_m2": 30.0}, "structure": {"cell": {"a": 13.262, "b": 4.08, "c": 5.204, "beta": 104.87}, "sites": [["Rh", "2a", 0, 0, 0], ["Rh", "4i", 0.2073, 0, 0.643], ["Rh", "4i", 0.3802, 0, 0.1173], ["Rh", "4i", 0.416, 0, 0.6403], ["Al", "2c", 0, 0, 0.5], ["Al", "4i", 0.1935, 0, 0.151]], "relaxed_in": "r²SCAN", "starting_structure": "a calculated one from the Open Quantum Materials Database"}, "ground_state": {"method": "r²SCAN", "program": "dft", "energy_above_hull_meV_per_atom": 83, "magnetic_order": "none"}, "notes_on_the_results": {"notes": ["The plasma frequency is 4.44 eV along b, 3.43 along c and 2.33 normal to the bc plane, with a root mean square of 3.50. On their own k-mesh, these sums have 0.59 states per eV and atom at the Fermi level.", "The resistivity times λ is 9.34 × 10⁻¹⁶ Ω m² along b, 14.6 at 2° from c and 30.0 at 2° from the normal to the bc plane, with a harmonic mean of 14.4."]}, "run_times": {"this_property": ["r²SCAN single point with band energies, 5 runs (10 atoms, 360 k-points): from 9 s (bands at 163 k-points) to 18 s (bands at 1,152 k-points) on 16 vCPUs (AMD EPYC), summing to 59 s.", "BoltzTraP2, band interpolation and Boltzmann transport, 3 runs (10 atoms, 7 bands): from 6 s (163 irreducible k-points) to 11 s (1,152 irreducible k-points) on 4 vCPUs (AMD EPYC), summing to 23 s.", "Together these used 17 vCPU-minutes."]}}